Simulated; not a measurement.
{"formula": "CaMn2O4", "space_group": "Cmcm", "property": "electric field gradients and quadrupole couplings", "method": {"name": "r²SCAN+U (U = 1.7 eV on Mn)", "program": "dft", "known_error": "In our tests on 74 crystals, none a known magnet or with a U, 83 quadrupole couplings lay typically 10% from the measured ones, but small ones can be far off, and in four salts with nearly degenerate d orbitals Fe's Mössbauer splittings were mostly 1.6 to 3 times too large."}, "notes": ["The gradients are for atoms at rest. Vzz is the tensor's principal value of largest size. A coupling is the size of eQVzz/h, for the isotope's tabulated quadrupole moment Q (Stone, IAEA, INDC(NDS)-0833, 2021). A site's number counts its element's sites in the structure's order.", "The gradients are those of the magnetic state, whose order, uneven filling of the orbitals or slight distortion can give a site a gradient or an asymmetry that the structure's symmetry forbids. Where it makes a site's atoms differ, the largest is given. An NQR line leaves out the hyperfine field of that order, which would split it.", "The remaining notes are on the crystal's structure and ground state.", "In our tests on oxides, the gap in r²SCAN with a U missed measured ones by 0.5 eV on average, and was about as often too wide as too narrow.", "r²SCAN+U can choose the wrong magnetic order, or give one to a crystal that really has none."], "caution": "The crystal's structure or ground state is in some doubt; see the notes after the results.", "values": {"sites": {"Ca": {"Vzz_1e21_V_per_m2": 1.68, "asymmetry": 0.15, "isotope": "43Ca", "quadrupole_coupling_size_MHz": 1.66, "highest_NQR_line_MHz": 0.355}, "Mn": {"Vzz_1e21_V_per_m2": 0.96, "asymmetry": 0.22, "Vzz_axis": "at 33° to its shortest bond (to O)", "isotope": "55Mn", "quadrupole_coupling_size_MHz": 7.66, "highest_NQR_line_MHz": 2.28}, "O1": {"Vzz_1e21_V_per_m2": -6.69, "asymmetry": 0.28, "isotope": "17O", "quadrupole_coupling_size_MHz": 4.14, "highest_NQR_line_MHz": 1.22}, "O2": {"Vzz_1e21_V_per_m2": 7.13, "asymmetry": 0.6, "isotope": "17O", "quadrupole_coupling_size_MHz": 4.41, "highest_NQR_line_MHz": 1.25}, "O3": {"Vzz_1e21_V_per_m2": 2.48, "asymmetry": 0.71, "isotope": "17O", "quadrupole_coupling_size_MHz": 1.54, "highest_NQR_line_MHz": 0.426}}}, "structure": {"cell": {"a": 3.11, "b": 9.983, "c": 9.628}, "sites": [["Ca", "4c", 0, 0.1007, 0.25], ["Mn", "8f", 0, 0.3618, 0.0677], ["O", "4a", 0, 0, 0], ["O", "4c", 0, 0.4319, 0.25], ["O", "8f", 0, 0.2768, 0.6067]], "relaxed_in": "r²SCAN+U (U = 1.7 eV on Mn)", "starting_structure": "a calculated one from the Materials Project"}, "ground_state": {"method": "r²SCAN+U", "program": "dft", "energy_above_hull_meV_per_atom": 47, "magnetic_order": "antiferromagnetic"}, "notes_on_the_results": {"notes": ["By Löwdin's projections, Mn's d orbitals hold 5.06 electrons, and dxy + dx²−y² − (dxz + dyz)/2 − dz² is +0.22, with z along the axis of Vzz. These counts move charge from anions to cations, so they compare only between sites with like neighbours, and to about 0.03 electron. A positive imbalance makes Vzz more positive, but uneven p orbitals, which aren't counted, often outweigh it.", "The remaining notes are on the crystal's structure and ground state.", "The crystal lies 47 meV per atom above another structure of this formula, a measured one (COD 9012372) in space group Pbcm.", "The electrons with a U may settle in several states, and this is the lowest that a search found in this cell."]}, "run_times": {"this_property": ["r²SCAN+U single point with electric field gradients (28 atoms, 144 k-points, spin-polarised): 31 s on 16 vCPUs (AMD EPYC).", "r²SCAN+U single point (28 atoms, 144 k-points, spin-polarised): 29 s on 16 vCPUs (AMD EPYC).", "Together these used 16 vCPU-minutes."]}}